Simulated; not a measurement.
{"formula": "ZrPdCuSi2", "space_group": "I-4m2", "property": "dilute substitutional solute", "of": {"solute": "Ta"}, "method": {"name": "r²SCAN supercell, relaxed in a fixed cell and corrected for its strain", "program": "dft", "known_error": "In pure non-magnetic metals, plain r²SCAN missed 22 measured heats of solution by 0.13 eV on average and up to 0.5, 32 changes of volume by 0.6 Å³ and up to 3.8, with transition metals' the worst, and 18 bindings with a vacancy by 0.07 eV and up to 0.2, and all three heats at saturation were 0.3 to 0.7 eV too high; no compound was checked."}, "notes": ["One atom of Ta took the place of one of Zr or Pd or Cu or Si in a supercell of 60 atoms that repeats every 10.3 Å, and the atoms were relaxed in the fixed cell. Each of four unlike sites was calculated."], "values": {"replaces": "Zr", "heat_of_solution_from_its_element_eV": -0.17, "chemical_potential_of_the_replaced_atom_for_that_heat_from_its_element_eV": -2.37, "heat_of_solution_at_saturation_eV": 1.1, "change_of_volume_Å3_per_solute_atom": -4.8}, "structure": {"cell": {"a": 3.811, "c": 10.333}, "sites": [["Zr", "2a", 0, 0, 0], ["Pd", "2c", 0, 0.5, 0.25], ["Cu", "2d", 0, 0.5, 0.75], ["Si", "4e", 0, 0, 0.3894]], "relaxed_in": "r²SCAN", "starting_structure": "a guess, made by putting other elements into another crystal's structure, and relaxing or resizing it with learned potentials"}, "ground_state": {"method": "r²SCAN", "program": "dft", "energy_above_hull_meV_per_atom": 0, "magnetic_order": "none"}, "notes_on_the_results": {"notes": ["Its heat of solution on Zr is −0.17 eV, counted from bcc Ta (space group Im-3m), so dissolving it gives off heat. That is for the growth of the host that favours the solute most, with a chemical potential, counted from the element at 0 K, of −2.37 eV for Zr, in equilibrium with elemental Si, solid Pd₂Si from the Materials Project and solid Cu₄Si from our own calculations. The heat would be 0.75 eV on Pd, 1.19 eV on Cu and 3.34 eV on Si, in the growth that favours each. So those differences needn't be site preferences. The Ta prefers the site of Zr to that of Pd by 1.15 eV where the host is grown poorest in Zr, the site of Zr to that of Pd by 0.52 eV where it is poorest in Pd, the site of Zr to that of Pd by 0.62 eV where it is poorest in Cu, and the site of Zr to that of Pd by 0.88 eV where it is poorest in Si. At saturation the heat on Zr is 1.10 eV, with chemical potentials, counted from the elements at 0 K, of −1.10 eV for Ta and −2.20 eV for Zr, in equilibrium with solid Pd₂Si from the Materials Project, solid Cu₄Si from our own calculations, solid TaSi₂ from the Materials Project and solid Ta₅Cu₄Si₄ (structure by analogy). That heat depends on how stable solid Cu₄Si and solid Ta₅Cu₄Si₄ really are, for which only a predicted structure was used. The higher the heat at saturation, the less dissolves.", "With the Ta on Zr, relaxing moves the nearest atoms: 8 Si by 0.04 Å inwards; 4 Pd by 0.02 Å inwards; 4 Cu by 0.01 Å outwards. The Ta stays on the site, and as nearest neighbours has 8 Si at 2.89 Å, 4 Pd at 3.19 Å and 4 Cu at 3.22 Å. By the cell's stress and the host's bulk modulus, each atom of Ta would shrink the crystal by 4.8 Å³, or 32% of a mean atom's volume. The Ta has next to no moment.", "On Pd the Ta would change the volume by +6.8 Å³, and has 4 Si at 2.47 Å and 4 Cu at 2.68 to 2.70 Å. On Cu it would change the volume by +10.4 Å³, and has 4 Si at 2.51 Å and 4 Pd at 2.72 to 2.75 Å. On Si it would change the volume by +10.8 Å³, and has 1 Si at 2.42 Å, 2 Pd at 2.48 Å and 2 Cu at 2.55 Å.", "No site between the atoms was calculated. Each cell was relaxed again after the Ta had been pushed 0.3 Å off its place, so that no symmetry could hold it. That gained no more than 0.02 eV. A lower form may still have been missed. Zero-point motion and the entropy of vibrations are left out."]}, "run_times": {"this_property": ["Choice of a supercell: 2 s on 16 vCPUs (AMD EPYC).", "r²SCAN single point, 11 runs: from 31 s (5 atoms, 2,160 k-points) to 5.0 min (60 atoms, 180 k-points) on 16 vCPUs (Intel Xeon), summing to 21 min.", "r²SCAN relaxation in a fixed cell, 12 runs (60 atoms, 16 k-points): from 38 s (4 steps) to 2.3 min (6 steps) on 16 vCPUs (Intel Xeon), summing to 14 min.", "Together these used 9.4 vCPU-hours.", "Its runs, timed or not, include those on the perfect crystal, but not any shared ones behind its elements' energies and its competing phases."]}}